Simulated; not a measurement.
{"formula": "CsFeF4", "space_group": "P4/nmm", "property": "orbital make-up of the electronic states", "method": {"name": "r²SCAN+U (U = 2.5 eV on Fe), with Löwdin's projections of the states", "program": "our DFT code", "known_error": "In our tests on eleven compounds of Cr to Ni, VASP's U, which acts on other orbitals than our DFT code's, gave the d states 1 to 9 points more of the valence edge, in one made the lowest empty state another band's, and moved the d states' centre up by up to 0.4 eV and the anion's p down by up to 0.6 in the five where those were compared, while another choice of orbitals often changes a share by 10 to 60% of itself."}, "notes": ["Our DFT code projects the states on free atoms' orbitals, made orthogonal by Löwdin's method, and our own script averages over energy, so counts and shares are approximate.", "A shell's centre is the mean energy of the middle 80% of its filled states, over all its element's atoms, and its marks are the means around their 10% and 90% points. Its count includes its share of the bonds, so a formally empty shell has one too.", "What a shell has below the lowest energy that is counted, as in the 2s bands of N, O and F, is left out, so its count can be short.", "Energies are from the valence-band top, and states are counted down to −12 eV, or −17 for Cs 5p. A shell may have gaps between its marks, so its centre is a mean and needn't be a level. Weight in a distant band can pull a mark far out, and the centre too.", "The U lowers the filled states of the shell that it acts on and raises the empty ones, so these figures depend on its size.", "The shares of the highest filled and the lowest empty state are means over any states that are degenerate with them. Those within 0.3 eV can differ, since a flatter band nearby can outweigh that state.", "The rest of the states lies in shells that aren't named, such as most elements' outer s, or in no orbital, as between the atoms. Most metals' empty p shells aren't projected on, so their neighbours' counts and shares take in part of that weight.", "The empty d shell of Cs isn't projected on, so the other atoms' shares take in part of that weight.", "These states are calculated without spin–orbit coupling, which would split Cs 5p.", "The remaining notes are on the crystal's structure and ground state.", "In our tests on five chlorides and bromides, the gap in r²SCAN with a U was up to 1.5 eV too narrow. We have tested no fluoride, whose gap may be several eV too narrow.", "r²SCAN+U can choose the wrong magnetic order, or give one to a crystal that really has none."], "values": {"filled_shells": {"Cs 5p": {"electrons_per_atom": 6.0, "centre_eV": -4.96, "lower_mark_eV": -5.6, "upper_mark_eV": -3.7}, "Fe 3d": {"electrons_per_atom": 5.5, "centre_eV": -5.16, "lower_mark_eV": -6.5, "upper_mark_eV": -1.4}, "F 2p": {"electrons_per_atom": 5.7, "centre_eV": -2.16, "lower_mark_eV": -4.8, "upper_mark_eV": -1.0}}, "shares_within_0.3_eV_of_the_valence_band_top_percent": {"F 2p": 70, "Fe 3d": 26, "the rest": 4}, "shares_within_0.3_eV_of_the_conduction_band_bottom_percent": {"Fe 3d": 91, "F 2p": 8, "the rest": 1}, "shares_of_the_highest_filled_state_percent": {"F 2p": 72, "Fe 3d": 25, "the rest": 3}, "shares_of_the_lowest_empty_state_percent": {"Fe 3d": 94, "F 2p": 6, "the rest": 1}}, "structure": {"origin_choice": 2, "cell": {"a": 7.827, "c": 6.523}, "sites": [["Cs", "2a", 0.75, 0.25, 0], ["Cs", "2c", 0.25, 0.25, 0.0533], ["Fe", "4e", 0, 0, 0.5], ["F", "8i", 0.25, 0.5024, 0.4567], ["F", "8j", 0.0274, 0.0274, 0.7842]], "relaxed_in": "r²SCAN+U (U = 2.5 eV on Fe)", "starting_structure": "a calculated one from the Materials Project"}, "ground_state": {"method": "r²SCAN+U", "program": "our DFT code", "energy_above_hull_meV_per_atom": 0, "magnetic_order": "antiferromagnetic"}, "notes_on_the_results": {"notes": ["The highest energy at which Cs 5p holds most of the states is −4.49 eV, with no empty range between that and the next filled states."]}, "run_times": {"this_property": ["Our DFT code, r²SCAN+U single point with density of states (48 atoms, 48 k-points, 245-point k-mesh for the density of states, spin-polarised): 2.2 min on 16 vCPUs (AMD EPYC)."]}}